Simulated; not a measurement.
{"formula": "La5CuAg4", "space_group": "P4/mmm", "property": "plasma frequency and Fermi velocity", "method": {"name": "r²SCAN", "program": "The DFT code and BoltzTraP2 26.3.1", "known_error": "In our tests on 28 metals, its plasma frequencies missed the measured ones by 13% in the median and were mostly too high, most of all in the magnets Fe and FeSn, at 1.7 and 2.6 times the measured."}, "notes": ["BoltzTraP2 interpolated the bands from 507 irreducible k-points. The sums over the Fermi surface are at 300 K, without spin–orbit coupling. The plasma frequency is Drude's, unscreened. All electrons are taken to have one mean free path λ, which isn't calculated. Correlations that make electrons heavier are left out."], "values": {"plasma_frequency_eV": 4.5, "rms_fermi_velocity_1e5_m_per_s": 5.4, "resistivity_times_mean_free_path_1e-16_ohm_m2": 13.7, "lowest_plasma_frequency_eV": 3.78, "highest_plasma_frequency_eV": 4.82, "resistivity_times_mean_free_path_along_best_axis_1e-16_ohm_m2": 11.9, "resistivity_times_mean_free_path_along_worst_axis_1e-16_ohm_m2": 19.9}, "structure": {"cell": {"a": 3.781, "c": 18.917}, "sites": [["La", "1a", 0, 0, 0], ["La", "2g", 0, 0, 0.2037], ["La", "2g", 0, 0, 0.4092], ["Cu", "1d", 0.5, 0.5, 0.5], ["Ag", "2h", 0.5, 0.5, 0.1016], ["Ag", "2h", 0.5, 0.5, 0.3052]], "relaxed_in": "r²SCAN", "starting_structure": "a calculated one from the Alexandria database"}, "ground_state": {"method": "r²SCAN", "program": "dft", "energy_above_hull_meV_per_atom": 19, "magnetic_order": "none"}, "notes_on_the_results": {"notes": ["The plasma frequency is 4.82 eV in the ab plane and 3.78 along c, with a root mean square of 4.50. On their own k-mesh, these sums have 0.72 states per eV and atom at the Fermi level.", "The resistivity times λ is 11.9 × 10⁻¹⁶ Ω m² in the ab plane and 19.9 along c, with a harmonic mean of 13.7."]}, "run_times": {"this_property": ["r²SCAN single point with band energies (10 atoms, 256 k-points, bands at 44 k-points): 26 s on 4 vCPUs (AMD EPYC).", "r²SCAN single point with band energies, 6 runs (10 atoms, 256 k-points): from 15 s (bands at 98 k-points) to 28 s (bands at 320 k-points) on 16 vCPUs (AMD EPYC), summing to 2.3 min.", "BoltzTraP2, band interpolation and Boltzmann transport, 4 runs (10 atoms, 10 bands): from 5 s (220 irreducible k-points) to 8 s (507 irreducible k-points) on 4 vCPUs (AMD EPYC), summing to 25 s.", "Together these used 40 vCPU-minutes."]}}